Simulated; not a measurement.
{"formula": "Cs2AgBr7", "space_group": "I4/mmm", "property": "Bader charges", "method": {"name": "r²SCAN+rVV10, with Bader's analysis of the density", "program": "our DFT code", "known_error": "In our tests on over 100 crystals, our DFT code's and VASP's mean charges of an element differed by 0.01 e in the median, and by about 0.3 e at most, in perchlorates, where our DFT code's match a calculation with all the electrons."}, "notes": ["Sites are numbered by element in the order of the structure's list, and are given only where an element's atoms differ by 0.05 e or more.", "A Bader charge is not an oxidation state: in a salt it's usually smaller, and in an alloy it also counts how the atoms share the space.", "Our own script averages the atoms' charges, and gives any maximum of the density on a bond between two like atoms of a non-metal or metalloid to those atoms.", "The remaining notes are on the crystal's structure and ground state.", "r²SCAN+rVV10 puts Cu's and Ag's filled d levels too high, so such a compound's gap is typically 1 to 2 eV too narrow, and can close."], "values": {"mean_charges_e": {"Cs": 0.87, "Ag": 0.58, "Br": -0.33}, "charges_of_unlike_sites_e": {"Br1": 0.25, "Br2": -0.54, "Br3": -0.37}, "mean_basin_volumes_Å3": {"Cs": 40.6, "Ag": 17.2, "Br": 35.0}}, "structure": {"cell": {"a": 7.649, "c": 11.749}, "sites": [["Cs", "4d", 0, 0.5, 0.25], ["Ag", "2a", 0, 0, 0], ["Br", "2b", 0, 0, 0.5], ["Br", "4e", 0, 0, 0.2143], ["Br", "8h", 0.2556, 0.2556, 0]], "relaxed_in": "r²SCAN+rVV10", "starting_structure": "a calculated one from the Alexandria database"}, "ground_state": {"method": "r²SCAN+rVV10", "program": "our DFT code", "energy_above_hull_meV_per_atom": 60, "magnetic_order": "none"}, "run_times": {"this_property": ["Our DFT code, r²SCAN+rVV10 single point with Bader charges (10 atoms, 5×5×5 k-mesh): 33 s on 4 vCPUs (Intel Xeon)."]}}